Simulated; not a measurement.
{"formula": "NaAuThTe3", "space_group": "Cmcm", "property": "relaxed structure and formation energy", "method": {"name": "r²SCAN+rVV10", "program": "our DFT code"}, "notes": ["A learned potential took the relaxation's first steps, and DFT finished it. No distortion of lower symmetry was looked for, except any that an order of spins or orbitals brings, so the crystal may be unstable against one.", "The values with spin–orbit coupling rest on a further run, with no atom moved. All the others leave it out. In our tests on ThN and ThTe, the coupling raised the formation energy by 0.01 eV per atom in our DFT code, but by 0.06 and 0.03 in VASP.", "The hull is built from a list of measured and predicted phases of these elements, in the same method. Most of those were relaxed by a learned potential and then loosely by DFT, which in a few left the potential's cell as it was.", "In our tests the cohesive energies of 22 transition metals missed by 0.4 eV per atom on average, and a compound carries its elements' errors in proportion.", "In our tests the cohesive energies of Th to Cm missed by up to 1 eV per atom.", "A label such as Te1 counts that element's sites, in the structure's order.", "The formation energy is relative to bcc Na, fcc Au, fcc Th and trigonal Te.", "Our list of phases has no other structure of this formula, so none was compared.", "Thorium has no stable isotope, so this crystal is radioactive.", "Without spin–orbit coupling, a narrow gap in r²SCAN+rVV10 of a compound of Sb, Te, Hg or Tl can be too wide as well as too narrow.", "With spin–orbit coupling a gap in r²SCAN+rVV10 is usually too narrow, so it needn't be nearer the real one than the gap without."], "structure": {"cell": {"a": 4.361, "b": 14.803, "c": 11.414}, "sites": [["Na", "4c", 0, 0.2296, 0.25], ["Au", "4c", 0, 0.5262, 0.25], ["Th", "4a", 0, 0, 0], ["Te", "4c", 0, 0.9068, 0.25], ["Te", "8f", 0, 0.3556, 0.5631]], "relaxed_in": "r²SCAN+rVV10", "before_relaxation": {"source": "a calculated one from the Open Quantum Materials Database", "space_group": "Cmcm", "cell": {"a": 4.384, "b": 14.886, "c": 11.48}, "sites": [["Na", "4c", 0, 0.2259, 0.25], ["Au", "4c", 0, 0.5285, 0.25], ["Th", "4a", 0, 0, 0], ["Te", "4c", 0, 0.9079, 0.25], ["Te", "8f", 0, 0.3556, 0.5604]]}}, "values": {"formation_energy_eV_per_atom": -1.047, "energy_above_hull_meV_per_atom": 15, "cohesive_energy_eV_per_atom": 4.18, "band_gap_eV": 1.1, "gap_is_direct": true, "least_direct_gap_eV": 1.1, "density_g_per_cm3": 7.53, "volume_Å3_per_atom": 30.7, "magnetic_order": "none", "formation_energy_with_spin_orbit_eV_per_atom": -1.042, "band_gap_with_spin_orbit_eV": 1.0, "least_direct_gap_with_spin_orbit_eV": 1.0, "dimensions_of_bonding": 3, "is_polar": false, "nearest_neighbours_Å": {"Au–Te": 2.76, "Th–Te": 3.14, "Na–Te": 3.3}, "neighbours": {"Na": "6 Te (4 at 3.30 and 2 at 3.41 Å) [NaTe₆ trigonal prism; 2 more Te at 4.03 Å]", "Au": "4 Te (2 at 2.76 and 2 at 2.81 Å) and 4 Th at 3.61 Å [AuTe₄ tetrahedron, angles 101 to 114°]", "Th": "6 Te (4 at 3.14 and 2 at 3.17 Å) and 4 Au at 3.61 Å [ThTe₆ octahedron, angles 85 to 95°]", "Te1": "2 Au at 2.81 Å (102° apart), 2 Th at 3.17 Å and 2 Na at 3.41 Å", "Te2": "1 Au at 2.76 Å, 2 Th at 3.14 Å and 2 Na at 3.30 Å"}, "shortest_distances_of_other_pairs_Å": {"Na–Au": 3.72}, "lowest_mixture_of_other_formulas": [{"formula": "NaTh2Te6", "space_group": "Amm2", "share_of_atoms": 0.5, "formation_energy_eV_per_atom": -1.221, "structure_is_by_analogy": true}, {"formula": "Na2ThTe3", "space_group": "C2/m", "share_of_atoms": 0.333, "formation_energy_eV_per_atom": -1.354, "structure_is_from": "Alexandria"}, {"formula": "Au", "share_of_atoms": 0.167}], "energy_above_that_mixture_meV_per_atom": 15}, "notes_on_the_results": {"notes": ["Through its 6 Te, Na shares faces with 2 Na, edges with 3 Au and 2 Th, and corners with 2 Au and 8 Th. Through its 4 Te, Au shares edges with 3 Na and 4 Th, and corners with 2 Na and 2 Au (Au–Te–Au 102°). Through its 6 Te, Th shares edges with 2 Na, 4 Au and 2 Th, and corners with 8 Na and 2 Th (Th–Te–Th 128°).", "No moments survive from a start with parallel spins.", "The band gap is direct, at Γ. The valence bands are as high at the zone-boundary point k = (0, 1, 0), to within 0.01 eV. Here k is in the reciprocal axes of the conventional cell."], "on_the_method": {"known_error": "On compounds with a large volume per atom in our tests, it missed measured formation enthalpies by 0.06 eV per atom and volumes by 1.7% on average. Its competing phases and elements may have used any of our builds. Put on one zero, their energies agreed within 0.13 meV per atom in nine of ten, but about one magnetic run in fifty ended in another state."}}, "run_times": {"relaxation_and_ground_state": ["The learned potential PET-MAD, first guess at the structure, which DFT may not use (12 atoms): 13 s on 4 vCPUs (Intel Xeon).", "Our DFT code, r²SCAN+rVV10 single point, 3 runs (12 atoms): from 14 s (24 k-points) to 31 s (120 k-points) on 4 vCPUs (Intel Xeon), summing to 63 s.", "Our DFT code, r²SCAN+rVV10 relaxation (12 atoms, 24 k-points, 7 steps): 33 s on 4 vCPUs (Intel Xeon).", "Our DFT code, r²SCAN+rVV10 single point with band energies (12 atoms, 24 k-points, bands at 57 k-points): 16 s on 16 vCPUs (Intel Xeon).", "Our DFT code, r²SCAN+rVV10 single point with band energies (12 atoms, 24 k-points, bands at 12 k-points): 16 s on 4 vCPUs (Intel Xeon).", "Our DFT code, r²SCAN+rVV10+SOC single point with band energies, 2 runs (12 atoms, 24 k-points): 17 s (bands at 10 k-points) and 32 s (with a search for the band edges over many further k-points) on 16 vCPUs (Intel Xeon).", "Together these used 26 vCPU-minutes."]}}